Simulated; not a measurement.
{"formula": "La2NiAlO6", "space_group": "C2/m", "property": "lattice thermal conductivity", "of": {"temperature_K": 600}, "method": {"name": "the phonons' Boltzmann equation by relaxation times, with three-phonon and isotope scattering but none by spins, and wave-like tunnelling between branches, on forces from r²SCAN+U", "program": "The DFT code and phono3py 4.13, with our own scripts for the force constants", "known_error": "In our tests near 300 K, some in PBEsol, crystals that were too anharmonic for this method or had imaginary modes came out at 0.3 to 4 times the measured value."}, "notes": ["The crystal is taken as perfectly ordered, and any mixing of its elements on one kind of site, as in a solid solution, would usually lower the conductivity, and greatly if their masses differ widely.", "The forces are those of the ferromagnetic state that was calculated, at 0 K. Heat that the spins carry is left out, and so is their scattering of phonons. That scattering would lower the lattice's part, above all where the spins are disordered. In our test at 300 K, MnF₂, MnO and MnTe, and NiO and Fe₂O₃ with a U, came out at 0.7 to 1.4 times their measured conductivities, but Cr₂O₃ at 3.4 times.", "An element's sites are numbered in the order in which the structure lists them.", "Wavevectors q are in the reciprocal axes of the conventional cell.", "The remaining notes are on the crystal's structure and ground state.", "In our tests on oxides, the gap in r²SCAN with a U missed measured ones by 0.5 eV on average, and was about as often too wide as too narrow.", "r²SCAN+U can choose the wrong magnetic order, or give one to a crystal that really has none."], "caution": "Some of these results are doubtful; see the notes after them.", "values": {"conductivity_W_per_m_K": null}, "structure": {"cell": {"a": 9.422, "b": 5.333, "c": 5.379, "beta": 123.86}, "sites": [["La", "4i", 0.2518, 0, 0.7556], ["Ni", "2a", 0, 0, 0], ["Al", "2d", 0, 0.5, 0.5], ["O", "4i", 0.2647, 0, 0.3198], ["O", "8j", 0.0309, 0.2493, 0.7825]], "relaxed_in": "r²SCAN+U (U = 2.4 eV on Ni)", "starting_structure": "a calculated one from the Alexandria database"}, "ground_state": {"method": "r²SCAN+U", "program": "dft", "energy_above_hull_meV_per_atom": 41, "magnetic_order": "ferromagnetic"}, "notes_on_the_results": {"notes": ["The conductivity isn't settled, since the fitted force constants give imaginary phonons, among them a long sound wave of 6i cm⁻¹ at q = (1/5, 0, 0) (in the Brillouin zone of C2/m), moving the atoms mostly along b, with 55% of its kinetic energy on La and 34% on O (30% on O2), which may be the fit's error or a real instability.", "With the imaginary modes simply left out, phono3py gives 2.7 W/(m K) at 600 K, as a mean over directions, with principal values from 2.0 to 3.1. That is by relaxation times and tunnelling, and without four-phonon scattering. It may be far off, and counts as no value. In our test in DFT, five real crystals with modes of up to 110i cm⁻¹ came out at 0.3 to 1.9 times their measured conductivities.", "A separate calculation of its harmonic spectrum, by frozen waves, found no imaginary mode at its own wavevectors.", "The remaining notes are on the crystal's structure and ground state.", "The crystal's relaxation began in space group P2_1/c with 20 atoms in the primitive cell, and ended within 0.03 Å of the higher symmetry of space group C2/m."]}, "run_times": {"this_property": ["Drawing of randomly displaced supercells: 2 s on 4 vCPUs (AMD EPYC).", "r²SCAN+U single point, 74 runs (spin-polarised): from 33 s (60 atoms, 12 k-points) to 5.3 min (100 atoms, 18 k-points) on 16 vCPUs, summing to 1.8 h.", "PBEsol+U single point, 5 runs (spin-polarised): from 18 s (20 atoms, 36 k-points) to 39 s (10 atoms, 7×7×7 k-mesh) on 4 vCPUs (Intel Xeon), summing to 2.1 min.", "PBEsol+U single point, 2 runs (20 atoms, spin-polarised): 15 s (192 k-points) and 21 s (200 k-points) on 16 vCPUs.", "PBEsol+U search for the lowest filling of the orbitals, 2 runs (20 atoms, 12 k-points, spin-polarised, light settings): 17 to 36 s each on 4 vCPUs (Intel Xeon).", "PBEsol+U relaxation (20 atoms, 90 k-points, spin-polarised, 8 steps): 21 s on 16 vCPUs (Intel Xeon).", "PBEsol+U single point with band energies (10 atoms, 7×7×7 k-mesh, bands at 286 k-points, spin-polarised): 13 s on 16 vCPUs (Intel Xeon).", "PBEsol+U single point with band energies, 2 runs (10 atoms, 7×7×7 k-mesh, spin-polarised): 32 s (bands at 37 k-points) and 42 s (bands at 30 k-points) on 4 vCPUs (Intel Xeon).", "PBEsol+U DFPT permittivity and Born charges with their ground state (10 atoms, 7×7×7 k-mesh, further k-points of its own for the field's response, spin-polarised): 1.8 min on 16 vCPUs (Intel Xeon).", "phono3py, harmonic phonons, after a fit of force constants to given forces (10 atoms, 810 q-points): 52 s on 16 vCPUs (AMD EPYC).", "phono3py, phonon Boltzmann transport by relaxation times with three-phonon scattering, after a fit of force constants to given forces (10 atoms, 810 q-points): 2.8 min on 16 vCPUs (AMD EPYC).", "Together these used 30 vCPU-hours."]}}